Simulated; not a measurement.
{"formula": "CrFe4Pd", "space_group": "F-43m", "property": "band gap", "method": {"name": "HSE06, without phonons or spin–orbit coupling", "program": "dft", "known_error": "In our tests HSE06 closed several narrow gaps, of up to 0.3 eV, and an optical one of 0.75 eV. A zero can also be false where the real crystal has a lower symmetry."}, "notes": ["The remaining notes are on the crystal's structure and ground state.", "r²SCAN puts the magnetic metals Cr, Fe and Co too low in energy beside many of their compounds, so one that has been made can seem unstable, most of all where that element is among its competing phases.", "r²SCAN can give a metal moments that are too large, or that the real one lacks, and can choose the wrong order."], "structure": {"cell": {"a": 6.781}, "sites": [["Cr", "4a", 0, 0, 0], ["Fe", "16e", 0.6251, 0.6251, 0.6251], ["Pd", "4c", 0.25, 0.25, 0.25]], "relaxed_in": "r²SCAN", "starting_structure": "a calculated one from the Alexandria database"}, "values": {"band_gap_eV": 0.0}, "ground_state": {"method": "r²SCAN", "program": "dft", "energy_above_hull_meV_per_atom": 87, "band_gap_eV": 0.0, "magnetic_order": "ferrimagnetic"}, "notes_on_the_results": {"notes": ["Neither spin has a gap at the Fermi level in HSE06."]}, "run_times": {"this_property": ["HSE06 single point with band energies (6 atoms, 6×6×6 k-mesh, bands at 7 k-points, spin-polarised): 2.0 min on 16 vCPUs (Intel Xeon).", "HSE06 single point (6 atoms, 6×6×6 k-mesh, spin-polarised): 35 s on 16 vCPUs (AMD EPYC).", "Together these used 41 vCPU-minutes."]}}